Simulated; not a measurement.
{"formula": "MnCo3B4", "space_group": "Pm", "property": "plasma frequency and Fermi velocity", "method": {"name": "r²SCAN", "program": "The DFT code and BoltzTraP2 26.3.1", "known_error": "In our tests on 28 metals, its plasma frequencies missed the measured ones by 13% in the median and were mostly too high, most of all in the magnets Fe and FeSn, at 1.7 and 2.6 times the measured."}, "notes": ["BoltzTraP2 interpolated the bands from 852 irreducible k-points. The sums over the Fermi surface are at 300 K, without spin–orbit coupling. The plasma frequency is Drude's, unscreened. All electrons are taken to have one mean free path λ, which isn't calculated. Correlations that make electrons heavier are left out.", "These are the figures of the magnetic order that is given, and can change much with that order.", "The remaining notes are on the crystal's structure and ground state.", "r²SCAN puts the magnetic metals Cr, Fe and Co too low in energy beside many of their compounds, so one that has been made can seem unstable, most of all where that element is among its competing phases.", "r²SCAN can give a metal moments that are too large, or that the real one lacks, and can choose the wrong order."], "values": {"plasma_frequency_eV": 2.38, "rms_fermi_velocity_1e5_m_per_s": 1.96, "resistivity_times_mean_free_path_1e-16_ohm_m2": 18.5, "lowest_plasma_frequency_eV": 2.11, "highest_plasma_frequency_eV": 2.55, "resistivity_times_mean_free_path_along_best_axis_1e-16_ohm_m2": 16.8, "resistivity_times_mean_free_path_along_worst_axis_1e-16_ohm_m2": 23.3, "spin_polarisation_of_current_percent": -43}, "structure": {"cell": {"a": 3.936, "b": 3.002, "c": 5.294, "beta": 90.93}, "sites": [["Mn", "1a", 0, 0, 0], ["Co", "1a", 0.2485, 0, 0.4946], ["Co", "1b", 0.4947, 0.5, 0.1418], ["Co", "1b", 0.7524, 0.5, 0.6443], ["B", "1a", 0.4974, 0, 0.8478], ["B", "1a", 0.7454, 0, 0.3617], ["B", "1b", 0.2615, 0.5, 0.7788], ["B", "1b", 0.9909, 0.5, 0.2968]], "relaxed_in": "r²SCAN", "starting_structure": "a calculated one from the Open Quantum Materials Database"}, "ground_state": {"method": "r²SCAN", "program": "dft", "energy_above_hull_meV_per_atom": 56, "magnetic_order": "ferromagnetic"}, "notes_on_the_results": {"notes": ["The plasma frequency is 2.55 eV along b, 2.47 at 12° from a and 2.11 at 12° from the normal to the ab plane, with a root mean square of 2.38.", "The resistivity times λ is 16.8 × 10⁻¹⁶ Ω m² along b, 16.8 at 17° from a and 23.3 at 17° from the normal to the ab plane, with a harmonic mean of 18.5.", "The mean plasma frequency is 1.27 eV for the majority spin and 2.02 eV for the minority spin, which add in squares. In these sums the two spins have 0.08 and 0.36 states per eV and atom, with root-mean-square velocities of 2.47 and 1.83 × 10⁵ m/s. With one relaxation time, the current's spin polarisation is 43%, in favour of the minority spin."]}, "run_times": {"this_property": ["r²SCAN single point with band energies, 3 runs (8 atoms, 1,440 k-points, spin-polarised): from 24 s (bands at 320 k-points) to 38 s (bands at 852 k-points) on 16 vCPUs, summing to 86 s.", "BoltzTraP2, band interpolation and Boltzmann transport, 2 runs (8 atoms, 9 bands): 7 s (320 irreducible k-points) and 9 s (852 irreducible k-points) on 4 vCPUs (AMD EPYC).", "Together these used 24 vCPU-minutes."]}}